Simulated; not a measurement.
{"formula": "C8H6O6Pb", "space_group": "P-1", "property": "band gap under pressure", "method": {"name": "r²SCAN+rVV10, from cells of slightly less and more volume with the shape and atoms relaxed, at 0 K", "program": "dft", "known_error": "In our tests of r²SCAN on nine mostly stiff crystals without moments, the gap's dE/d ln V was on average 1.0 eV from the measured one and its dE/dP 7 meV per GPa, though a soft crystal's error per GPa can be many times that."}, "notes": ["Its molecules, chains or layers are only weakly bound to one another, so the modulus, and any slope per GPa, is rough.", "The slopes leave out spin–orbit coupling, which can change them.", "The remaining notes are on the crystal's structure and ground state.", "The gap in r²SCAN+rVV10 is typically 20 to 30% too narrow, by our tests."], "caution": "Some of these results are doubtful; see the notes after them.", "structure": {"cell": {"a": 6.567, "b": 7.854, "c": 8.141, "alpha": 79.14, "beta": 82.37, "gamma": 85.77}, "sites": [["Pb", "2i", 0.0583, 0.0881, 0.2128], ["H", "2i", 0.1621, 0.5801, 0.6995], ["H", "2i", 0.2514, 0.5712, 0.9398], ["H", "2i", 0.2617, 0.7234, 0.0425], ["H", "2i", 0.3545, 0.0674, 0.608], ["H", "2i", 0.3665, 0.4967, 0.1978], ["H", "2i", 0.4684, 0.7807, 0.8095], ["C", "2i", 0.2161, 0.7471, 0.3795], ["C", "2i", 0.2133, 0.2486, 0.8586], ["C", "2i", 0.219, 0.493, 0.6139], ["C", "2i", 0.2505, 0.3164, 0.6742], ["C", "2i", 0.2575, 0.5585, 0.4426], ["C", "2i", 0.3212, 0.2041, 0.563], ["C", "2i", 0.331, 0.4472, 0.3312], ["C", "2i", 0.3637, 0.2707, 0.3918], ["O", "2i", 0.1579, 0.8471, 0.4814], ["O", "2i", 0.1779, 0.0874, 0.9077], ["O", "2i", 0.2162, 0.348, 0.9622], ["O", "2i", 0.2365, 0.802, 0.2202], ["O", "2i", 0.2701, 0.6963, 0.928], ["O", "2i", 0.4337, 0.1587, 0.2851]], "relaxed_in": "r²SCAN+rVV10", "starting_structure": "a measured one from the Crystallography Open Database"}, "values": {"gap_slope_with_pressure_meV_per_GPa": -55.5, "gap_slope_with_log_volume_eV": 1.46, "least_direct_gap_slope_with_log_volume_eV": 0.14, "hydrostatic_bulk_modulus_GPa": 26.4}, "ground_state": {"method": "r²SCAN+rVV10", "program": "dft", "energy_above_hull_meV_per_atom": 140, "band_gap_eV": 2.97, "band_gap_with_spin_orbit_eV": 2.93, "magnetic_order": "none"}, "notes_on_the_results": {"notes": ["With 2% less and more volume (steps of 0.02 in ln V), and the shape and atoms relaxed, the pressure changes by +0.57 and −0.49 GPa, which is a bulk modulus of 26.4 GPa. Each 1% of volume changes a by 0.80%, b by 0.09% and c by 0.11%, and the angles too.", "The r²SCAN+rVV10 gap changes by −30 meV when squeezed and by +28 meV when stretched, so dE/d ln V is 1.46 eV and dE/dP is −55.5 meV per GPa.", "The least direct gap changes by −3 meV when squeezed and by +3 meV when stretched, so its dE/d ln V is 0.14 eV and its dE/dP is −5.5 meV per GPa.", "A slope of under 1 eV in the volume is within the method's error, so even its sign is unsure.", "The remaining notes are on the crystal's structure and ground state.", "Its volume ends 6% smaller than in the measured structure from which it began. The calculation leaves out thermal and zero-point expansion."]}, "run_times": {"this_property": ["r²SCAN+rVV10 relaxation in a fixed cell, 9 runs (42 atoms, 112 k-points): from 22 s (1 step) to 81 s (9 steps) on 16 vCPUs, summing to 8.8 min.", "r²SCAN+rVV10 single point with band energies, 3 runs (42 atoms, 30 k-points, bands at 54 k-points): 13 to 14 s each on 16 vCPUs (AMD EPYC), summing to 40 s.", "Together these used 2.5 vCPU-hours."]}}